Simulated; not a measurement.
{"formula": "RbPtUSe3", "space_group": "Cmcm", "property": "relaxed structure and formation energy", "method": {"name": "r²SCAN+rVV10", "program": "dft", "known_error": "On compounds of Pa to Cm in our tests, with or without rVV10, it missed over 50 measured formation enthalpies by 0.07 to 0.08 eV per atom and 147 volumes by 2.2% on average. Its competing phases and elements may have used any of our builds. Put on one zero, their energies agreed within 0.13 meV per atom in nine of ten, but about one magnetic run in fifty ended in another state."}, "notes": ["A learned potential took the relaxation's first steps, and DFT finished it. No distortion of lower symmetry was looked for, except any that an order of spins or orbitals brings, so the crystal may be unstable against one.", "The values with spin–orbit coupling rest on a further run, with no atom moved and the spins started along c. All the others leave it out. With Pa to Cm we haven't tested the coupling's effect on the formation energy against measurement, and it can differ much between functionals and between programs.", "The hull is built from a list of measured and predicted phases of these elements, in the same method. Most of those were relaxed by a learned potential and then loosely by DFT, which in a few left the potential's cell as it was.", "In our tests the cohesive energies of 22 transition metals missed by 0.4 eV per atom on average, and a compound carries its elements' errors in proportion.", "In our tests the cohesive energies of Th to Cm missed by up to 1 eV per atom.", "The states at the Fermi level are averaged over about 0.1 eV.", "A label such as Se1 counts that element's sites, in the structure's order.", "The formation energy is relative to bcc Rb, fcc Pt, α-U and trigonal Se.", "Our list of phases has no other structure of this formula, so none was compared.", "A partly filled 5f shell has several states in r²SCAN, and a calculation can end in one that is up to 0.1 eV per atom above the lowest, with another gap and another ranking of the magnetic orders.", "The moments on uranium are the spins alone, without the orbital moment, which opposes the spin and is usually as large or larger. The real moments on uranium, and their order, may be quite different, or they may vanish.", "Uranium has no stable isotope, so this crystal is radioactive.", "r²SCAN puts the filled 5f levels of uranium too high and the empty ones too low, which can close a gap.", "r²SCAN+rVV10 can give a metal moments that are too large, or that the real one lacks, and can choose the wrong order."], "caution": "Some of these results are doubtful; see the notes after them.", "values": {"formation_energy_eV_per_atom": -1.227, "energy_above_hull_meV_per_atom": 34, "cohesive_energy_eV_per_atom": 4.74, "band_gap_eV": 0.0, "states_at_fermi_level_per_eV_per_atom": 0.43, "unenhanced_sommerfeld_coefficient_mJ_per_K2_per_mol_of_atoms": 1.01, "density_g_per_cm3": 7.84, "volume_Å3_per_atom": 26.67, "magnetic_order": "antiferromagnetic", "kind_of_order_is_decided_in_this_method": false, "net_moment_μB_per_formula_unit": 0.0, "formation_energy_with_spin_orbit_eV_per_atom": -1.224, "band_gap_with_spin_orbit_eV": 0.0, "states_at_fermi_level_with_spin_orbit_per_eV_per_atom": 0.46, "dimensions_of_bonding": 3, "is_polar": false, "nearest_neighbours_Å": {"Pt–Se": 2.5, "U–Se": 2.82, "Rb–Se": 3.42}, "neighbours": {"Rb": "8 Se (2 at 3.42, 4 at 3.44 and 2 at 3.67 Å)", "Pt": "4 Se (2 at 2.50 and 2 at 2.54 Å) and 4 U at 3.33 Å [PtSe₄ tetrahedron]", "U": "6 Se (2 at 2.82 and 4 at 2.85 Å) and 4 Pt at 3.33 Å [USe₆ octahedron, angles 86 to 94°]", "Se1": "2 Pt at 2.50 Å (106° apart), 2 U at 2.82 Å and 2 Rb at 3.42 Å", "Se2": "1 Pt at 2.54 Å, 2 U at 2.85 Å and 3 Rb (2 at 3.44 and 1 at 3.67 Å)"}, "shortest_distances_of_other_pairs_Å": {"Rb–Pt": 3.92, "Rb–Rb": 3.98, "Pt–Pt": 3.98, "U–U": 3.98}, "lowest_mixture_of_other_formulas": [{"formula": "Rb2U2Se5", "space_group": "Cmce", "share_of_atoms": 0.412, "formation_energy_eV_per_atom": -1.573, "structure_is_from": "Alexandria"}, {"formula": "Rb2Pt3USe6", "space_group": "Fmmm", "share_of_atoms": 0.4, "formation_energy_eV_per_atom": -1.008, "structure_is_from": "the Materials Project"}, {"formula": "Rb2Pt4U6Se17", "space_group": "P4/mnc", "share_of_atoms": 0.121, "formation_energy_eV_per_atom": -1.261, "structure_is_from": "the Materials Project"}, {"formula": "UPt3", "space_group": "P6_3/mmc", "share_of_atoms": 0.067, "formation_energy_eV_per_atom": -0.86}], "energy_above_that_mixture_meV_per_atom": 34}, "structure": {"cell": {"a": 3.98, "b": 15.32, "c": 10.499}, "sites": [["Rb", "4c", 0, 0.2519, 0.25], ["Pt", "4c", 0, 0.5318, 0.25], ["U", "4a", 0, 0, 0], ["Se", "4c", 0, 0.9336, 0.25], ["Se", "8f", 0, 0.3718, 0.5526]], "relaxed_in": "r²SCAN+rVV10", "before_relaxation": {"source": "a calculated one from the Alexandria database", "space_group": "Cmcm", "cell": {"a": 4.064, "b": 15.68, "c": 10.447}, "sites": [["Rb", "4c", 0, 0.2488, 0.25], ["Pt", "4c", 0, 0.5306, 0.25], ["U", "4a", 0, 0, 0], ["Se", "4c", 0, 0.9337, 0.25], ["Se", "8f", 0, 0.3776, 0.5499]]}}, "notes_on_the_results": {"notes": ["Through its 4 Se, Pt shares edges with 4 U, and corners with 2 Pt (Pt–Se–Pt 106°). Through its 6 Se, U shares edges with 4 Pt and 2 U, and corners with 2 U (U–Se–U 138°). That count leaves out Rb.", "The magnetic order is undecided, since the lowest states are too close to rank with confidence."]}, "run_times": {"relaxation_and_ground_state": ["The learned potential PET-OMat, first guess at the structure, which DFT may not use (12 atoms): 8 s on 4 vCPUs (AMD EPYC).", "r²SCAN+rVV10 single point, 2 runs (12 atoms): 15 s (120 k-points, light settings) and 56 s (48 k-points, spin-polarised) on 4 vCPUs (Intel Xeon).", "r²SCAN+rVV10 single point, 16 runs (spin-polarised): from 8 s (12 atoms, 108 k-points, light settings) to 2.4 min (24 atoms, 90 k-points, light settings) on 16 vCPUs, summing to 13 min.", "r²SCAN+rVV10 relaxation (12 atoms, 120 k-points, spin-polarised, 7 steps): 5.7 min on 16 vCPUs (Intel Xeon).", "r²SCAN+rVV10 single point with band energies (24 atoms, 160 k-points, bands at 108 k-points, spin-polarised): 2.4 min on 16 vCPUs (Intel Xeon).", "r²SCAN+rVV10 single point with density of states (24 atoms, 32 k-points, 256-point k-mesh for the density of states, spin-polarised): 73 s on 16 vCPUs (Intel Xeon).", "r²SCAN+rVV10+SOC single point with density of states (24 atoms, 32 k-points, 256-point k-mesh for the density of states): 5.2 min on 16 vCPUs (Intel Xeon).", "Together these used 7.4 vCPU-hours."]}}